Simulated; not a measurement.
{"formula": "BaSrO2", "space_group": "R-3m", "property": "large polarons", "method": {"name": "r²SCAN, by Fröhlich's model and Feynman's solution of it, from the band masses, the Born charges and the vibrations at Γ", "program": "dft", "known_error": "In our tests on six simple semiconductors and halides, the electrons' coupling lay within 20% of the value that follows from measurements in five (listed by Devreese, arXiv:cond-mat/0004497) and was half of it in CuCl (whose measured phonon we took from memory), and holes, edges of d or f bands and compounds of Pb, Bi or Po weren't tested."}, "notes": ["Masses are in electron masses, at the polar phonons' energy from each band edge, and α is the Fröhlich coupling. The model leaves out short-range forces, which can trap a carrier whatever its α.", "Here k is in the reciprocal vectors of the cell that is given.", "The remaining notes are on the crystal's structure and ground state.", "The gap in r²SCAN is typically 20 to 30% too narrow, by our tests."], "caution": "The crystal's structure or ground state is in some doubt; see the notes after the results.", "values": {"electron_frohlich_coupling": 2.79, "electron_polaron_binding_meV": 154, "electron_polaron_mass_m_e": 0.98, "hole_frohlich_coupling": 5.28, "hole_polaron_binding_meV": 303, "hole_polaron_mass_m_e": null, "mean_longitudinal_polar_phonon_meV": 53}, "structure": {"cell": {"a": 3.775, "c": 18.621}, "sites": [["Ba", "3a", 0, 0, 0], ["Sr", "3b", 0, 0, 0.5], ["O", "6c", 0, 0, 0.2448]], "relaxed_in": "r²SCAN", "starting_structure": "a calculated one from the Materials Project"}, "ground_state": {"method": "r²SCAN", "program": "dft", "energy_above_hull_meV_per_atom": 23, "magnetic_order": "none"}, "notes_on_the_results": {"notes": ["ε∞ is 3.74 and ε₀ is 28.7, and 1/ε∞ − 1/ε₀, as a mean over directions, is 0.233. The longitudinal polar modes that screen most lie at about 54 meV.", "Electrons, at the zone-boundary point k = (0, 0.5, 1): the conductivity mass is 0.53, and α uses ⟨√m⟩² = 0.56. Summed over the polar modes, α is 2.79, and with a mean phonon of 53 meV the length √(ħ/2mω) is 11.3 Å. The polaron is bound by 154 meV, and its mass is 0.98. By direction and band, the masses run from about 0.39 to 1.2 or more, so one mass stands for them only roughly.", "Holes, at the zone-boundary point k = (0, 0.5, 1): the conductivity mass is 2.1, and α uses ⟨√m⟩² = 2.0, over 2 bands. Summed over the polar modes, α is 5.28, and with a mean phonon of 53 meV the length √(ħ/2mω) is 6.0 Å. The polaron is bound by 303 meV, and its mass is 10. With the band's anisotropy, the coupling adds to the polaron's mass, to first order, as α = 5.71 would in a round band. The bands' mixing, which is left out, would make the polaron heavier. By direction and band, the masses run from about 0.75 to 7.9 or more, so one mass stands for them only roughly. The polaron's mass counts as no value, since at so strong a coupling it rises steeply with any error in α, and the carrier may trap itself. Another valley at Γ, 0.08 eV further from the gap, is left out.", "Each band within 0.12 eV of an edge is calculated out to 0.4 Å⁻¹ from it, and interpolated smoothly between the calculated directions. The conductivity mass is from the carriers' mean squared speed in those bands, by Boltzmann's weights. Their kT is set to two fifths of the phonons' energy, so that a parabolic band's current would be carried at that energy.", "For the coupling and the range of masses, a band is taken as a parabola in each direction, which understates α and the polaron's mass where it flattens further out. Where it doesn't reach the phonons' energy, the parabola is fitted where it comes nearest to that, and is rough. In the coupling, a split-off band counts by its Boltzmann factor at 300 K, or is left out if it's over 0.04 eV away and flat in some direction. A polaron's mass is the conductivity mass times the factor that Feynman's whole solution gives for the ellipsoid that best fits its band.", "The remaining notes are on the crystal's structure and ground state.", "Learned potentials relaxed some other structures of this formula and put them higher, and DFT didn't calculate them, so one may still be lower."]}, "run_times": {"this_property": ["r²SCAN DFPT Γ-point phonons, permittivity and Born charges with their ground state (4 atoms, 108 k-points, further k-points of its own for the field's response): 30 s on 4 vCPUs (Intel Xeon Platinum 8259CL).", "r²SCAN single point with band energies, 3 runs (4 atoms, 108 k-points): from 4 s (bands at 3 k-points) to 8 s (bands at 98 k-points) on 4 vCPUs (AMD EPYC), summing to 17 s.", "Together these used 3.1 vCPU-minutes."]}}